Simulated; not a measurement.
{"formula": "ScRh3B4", "space_group": "P6_3/m", "property": "relaxed structure and formation energy", "method": {"name": "r²SCAN", "program": "dft", "known_error": "On alloys and other crystals with few anions or none in our tests, it missed measured formation enthalpies by 0.05 eV per atom and volumes by 1.5% on average. Its competing phases and elements may have used any of our builds. Put on one zero, their energies agreed within 0.13 meV per atom in nine of ten, but about one magnetic run in fifty ended in another state."}, "notes": ["A learned potential took the relaxation's first steps, and DFT finished it. No distortion of lower symmetry was looked for, except any that an order of spins or orbitals brings, so the crystal may be unstable against one.", "The hull is built from a list of measured and predicted phases of these elements, in the same method. Most of those were relaxed by a learned potential and then loosely by DFT, which in a few left the potential's cell as it was.", "In our tests the cohesive energies of 22 transition metals missed by 0.4 eV per atom on average, and a compound carries its elements' errors in proportion.", "The states at the Fermi level are averaged over about 0.1 eV.", "A label such as B1 counts that element's sites, in the structure's order.", "The formation energy is relative to hcp Sc (ferromagnetic in r²SCAN, unlike the real metal; the moments lower that metal by about 40 meV per Sc atom), fcc Rh and α-rhombohedral B.", "Our list of phases has no other structure of this formula, so none was compared."], "values": {"formation_energy_eV_per_atom": -0.645, "energy_above_hull_meV_per_atom": 0, "cohesive_energy_eV_per_atom": 6.28, "band_gap_eV": 0.0, "states_at_fermi_level_per_eV_per_atom": 0.12, "unenhanced_sommerfeld_coefficient_mJ_per_K2_per_mol_of_atoms": 0.29, "density_g_per_cm3": 7.83, "volume_Å3_per_atom": 10.53, "magnetic_order": "none", "dimensions_of_bonding": 3, "is_polar": false, "nearest_neighbours_Å": {"B–B": 1.64, "Rh–B": 2.14, "Sc–B": 2.57}, "neighbours": {"Sc": "9 B (6 at 2.57 and 3 at 2.59 Å), 9 Rh (6 at 2.84 and 3 at 3.19 Å) and 2 Sc at 3.29 Å", "Rh": "6 B (3 at 2.14, 1 at 2.20 and 2 at 2.45 Å), 4 Rh at 2.83 Å and 3 Sc (2 at 2.84 and 1 at 3.19 Å)", "B1": "2 B at 1.64 Å (180° apart) and 6 Rh at 2.45 Å", "B2": "2 B at 2.05 Å, 4 Rh (3 at 2.14 and 1 at 2.20 Å) and 3 Sc (2 at 2.57 and 1 at 2.59 Å)"}, "lowest_mixture_of_other_formulas": [{"formula": "RhB", "space_group": "P6_3/mmc", "share_of_atoms": 0.417, "formation_energy_eV_per_atom": -0.435, "structure_is_from": "the Materials Project"}, {"formula": "Sc2RhB6", "space_group": "Pbam", "share_of_atoms": 0.375, "formation_energy_eV_per_atom": -0.787, "structure_is_from": "the Materials Project"}, {"formula": "ScRh3B", "space_group": "Pm-3m", "share_of_atoms": 0.208, "formation_energy_eV_per_atom": -0.801, "structure_is_from": "the Materials Project"}], "energy_above_that_mixture_meV_per_atom": -2}, "structure": {"cell": {"a": 7.689, "c": 3.29}, "sites": [["Sc", "2c", "1/3", "2/3", 0.25], ["Rh", "6h", 0.3321, 0.0814, 0.25], ["B", "2b", 0, 0, 0], ["B", "6h", 0.455, 0.408, 0.25]], "relaxed_in": "r²SCAN", "before_relaxation": {"source": "a guess, made by putting other elements into another crystal's structure, and relaxing or resizing it with learned potentials", "space_group": "P6_3/m", "cell": {"a": 7.564, "c": 3.355}, "sites": [["Sc", "2c", "1/3", "2/3", 0.25], ["Rh", "6h", 0.3275, 0.0806, 0.25], ["B", "2b", 0, 0, 0], ["B", "6h", 0.4542, 0.4084, 0.25]]}}, "notes_on_the_results": {"notes": ["The relaxed crystal is itself among the listed phases, one built by analogy with a form of ScIr₃B₄.", "No lower state came from starting with parallel spins.", "It has no gap, as the valence and conduction bands overlap, by at least 0.50 eV."]}, "run_times": {"relaxation_and_ground_state": ["The learned potential PET-MAD, first guess at the structure, which DFT may not use (16 atoms): 11 s on 4 vCPUs (AMD EPYC).", "r²SCAN single point, 2 runs (16 atoms): 8 s (275 k-points, light settings) and 12 s (63 k-points, spin-polarised) on 4 vCPUs (AMD EPYC).", "r²SCAN single point, 3 runs (16 atoms): from 7 s (275 k-points, spin-polarised, light settings) to 8 s (735 k-points) on 16 vCPUs (AMD EPYC), summing to 22 s.", "r²SCAN relaxation (16 atoms, 275 k-points, 7 steps): 8 s on 16 vCPUs (AMD EPYC).", "r²SCAN single point with band energies, 2 runs (16 atoms, 300 k-points): 15 s (bands at 170 k-points) and 21 s (bands at 570 k-points) on 16 vCPUs (AMD EPYC).", "r²SCAN single point with band energies (16 atoms, 300 k-points, bands at 11 k-points): 13 s on 4 vCPUs (AMD EPYC).", "Together these used 21 vCPU-minutes."]}}